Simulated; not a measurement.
{"film": "amorphous Ga–Zn oxide (Ga:Zn = 1:1)", "defect": "an oxygen vacancy", "method": "Plane-wave PAW DFT in VASP 6.6.1, with the potentials In_d, Ga_d_GW, Zn, O and H, at 450 eV, in a periodic amorphous cell of about 72 metal atoms, made self-consistent at the one k-point (¼, ¼, ¼). Each run begins with a rough one in PBEsol, which in a charged cell gives a BRMIX warning, as it starts from neutral atoms. Every run is a single point at a structure that r²SCAN relaxed in our DFT code, in a cell that a learned potential had quenched. A defect's structure is a minimum from a search about one site. It needn't be the lowest there, nor its charge the stable one. The cell has one defect for about 100 O, and a uniform background cancels any charge. Its O are matched to the perfect film's by the least movement, which also names any vacant site, and a distance from the defect is from the nearest of that site and its H. r²SCAN and LAK are meta-GGAs, and HSE06 is a screened hybrid. A quadrupole coupling, as NMR sees it, is C_Q = eQV_zz/h, where V_zz is the largest principal value in size of the electric field gradient at the nucleus, with the atoms at rest and no spin. η is that tensor's asymmetry, from 0 to 1, and near 1 the sign of C_Q means little. Q is 2.85783 for ²H, −25.58 for ¹⁷O, 772 for ¹¹⁵In, 107 for ⁷¹Ga and 122 for ⁶⁷Zn, in mb (Pyykkö, Mol. Phys. 116, 1328, 2018), the last good to 8%. The cores are frozen, so their polarisation is left out. The atoms described are any H, any hydroxyl's O, the nearest metal to any H on metal and, where electrons are trapped, the nearby metal or pair of metals whose spheres gain most s electrons in r²SCAN. Beside an H, those must also match the metals that hold the electrons in our DFT code. If that leaves no O or no metal, the most changed one is added, which is that within 4 Å whose 1s level the defect moves most, up or down. In, Ga and Zn count as bonded to O within 2.65, 2.35 and 2.5 Å, and to H within 2.45, 2.2 and 2.25, and H to O within 1.3.", "film's_making": "The film is modelled by 8 cubic, periodic and stoichiometric cells of 162 atoms, with no surface and no hydrogen of their own. A learned potential cooled each from a melt, at 10 K/ps from 1,900 to 700 K, at no pressure. r²SCAN relaxed the cells to zero pressure, though a cube keeps a shear stress of about 1 GPa, and aged them: it put a vacancy (neutral, and +2) or a proton at each O, or a hydride beside each metal atom, relaxed, undid that and relaxed again, and kept any form that was over 0.04 eV lower with no O–O or metal–metal bond. A wider search can still find lower ones. A sputtered or ALD film isn't made so, and its structure may differ.", "known_errors": "Against PySCF's r²SCAN with all electrons in 11 small molecules, the gradients at In, Ga and Zn were on average 10 to 12% too small with the usual potentials, and 2 to 4% with semicore ones, which free the next s and p shells. With either they were about 4% too small at O, and 3% too large at H. In four cells of amorphous InGaZnO₄, semicore potentials raised In's by 10%, Ga's by 9% and Zn's by 4%. No value here is corrected for that. In five defects' cells with the usual potentials, a cutoff of 600 eV or four k-points moved an element's in r²SCAN by under 1% on average. No larger cell was tried, and no second code has repeated a film.", "lab_check": "Against seven measured couplings of Zn, Ga and O in crystalline oxides and hydroxides, r²SCAN's median miss was 20%, which misses our bar of 15%, LAK's 20% and HSE06's 18%. r²SCAN's were 20 to 26% too small at three Ga, 43% at the one Zn, and up to 17% too large at three O. With semicore potentials, which we tried afterwards, its median miss was 18%. We found none at In or H, or in a film.", "series": "Quadrupole couplings: oxygen vacancies in amorphous Ga–Zn oxide (Ga:Zn = 1:1)", "cell": {"name": "cell 7, site 116", "atoms_with_no_defect": "Ga36 Zn36 O90", "side_Å": 12.69, "film's_density_g/cm³": 5.17}, "charge": "+2", "metals_about_the_vacant_site_in_the_perfect_film": "Ga2Zn", "atoms_within_4_Å_of_the_defect_or_described_below,_by_their_numbers_in_this_cell,_xyz_in_Å": "the vacant site: 0.00 0.00 0.00; O 97: -0.48 1.53 0.95; Ga 8: 0.73 0.26 1.85; Ga 9: -1.77 1.63 -0.39; O 156: 0.05 -1.34 2.35; Zn 60: 0.23 -1.61 -2.20; O 102: 1.02 0.03 -2.74; O 138: -1.53 1.46 -2.19; O 126: -3.14 0.50 0.11; O 125: -1.59 -2.13 -1.76; O 90: 1.81 -2.39 -1.32; O 74: 2.14 1.38 2.07; O 76: 2.86 -1.23 1.34; Ga 12: 0.03 1.50 -3.18; O 122: -0.12 1.01 3.51; Ga 21: -1.00 2.37 2.61; Ga 35: -1.81 -3.24 -0.24; O 154: -0.08 -3.78 0.14; Zn 46: -3.47 -0.76 1.56; Zn 45: 0.33 -3.30 2.06; Ga 24: 3.18 -2.32 -0.09", "nuclei": [{"nucleus": "¹⁷O of atom 97", "is": "the most changed O within 4 Å", "neighbours_(and_how_many_O_each_metal_has)": "Ga at 1.86 Å (4 O), Ga at 1.93 Å (4 O), Ga at 1.97 Å (4 O)", "from_the_defect_Å": 1.86, "in_the_perfect_film": "Ga at 1.84 Å (4 O), Ga at 1.86 Å (4 O), Zn at 1.98 Å (4 O)", "moved_from_there_Å": 1.43, "in_the_perfect_film_in_r²SCAN": {"C_Q_MHz": 4.84, "η": 0.83}, "C_Q_MHz": {"r²SCAN": 6.0, "LAK": 5.64, "HSE06": 6.2}, "η": {"r²SCAN": 0.07, "LAK": 0.02, "HSE06": 0.09}}, {"nucleus": "⁶⁷Zn of atom 60", "is": "the most changed metal within 4 Å", "neighbours": "O at 1.91, 1.94, 1.97 and 2.47 Å; nearest metal Ga at 2.80 Å", "from_the_defect_Å": 2.73, "in_the_perfect_film": "O at 1.95, 1.97, 1.98 and 2.03 Å; nearest metal Ga at 2.96 Å", "moved_from_there_Å": 0.78, "in_the_perfect_film_in_r²SCAN": {"C_Q_MHz": 9.7, "η": 0.6}, "C_Q_MHz": {"r²SCAN": 38.4, "LAK": 39.3, "HSE06": 39.1}, "η": {"r²SCAN": 0.47, "LAK": 0.45, "HSE06": 0.49}}], "other_atoms_within_4_Å": {"columns": "the atom (and its neighbours), its distance from the defect in Å, C_Q in MHz in the perfect film in r²SCAN, the same here in r²SCAN, LAK and HSE06, and η here in r²SCAN", "rows": ["Ga 8 (4 O, was 5 O) 2.01 22.9 -39.2 -39.4 -41.2 0.53", "Ga 9 (4 O) 2.44 7.3 -12.2 -12.2 -12.7 0.63", "O 156 (Ga2Zn, was Ga2Zn2) 2.70 2.63 5.01 4.68 5.23 0.80", "O 102 (Ga2Zn) 2.92 5.21 4.81 4.41 5.00 0.11", "O 138 (Ga2Zn) 3.04 5.01 5.08 4.78 5.24 0.95", "O 126 (GaZn3) 3.19 2.34 3.51 3.24 3.61 0.52", "O 125 (Ga2Zn) 3.19 6.23 6.13 5.74 6.31 0.48", "O 90 (Ga2Zn) 3.28 4.54 5.15 4.81 5.35 0.65", "O 74 (Ga2Zn) 3.28 4.09 4.44 4.07 4.64 0.61", "O 76 (GaZn2, was Ga2Zn2) 3.39 -4.09 -4.88 -4.66 -5.05 0.36", "Ga 12 (4 O) 3.51 -9.8 -10.2 -10.2 -10.4 0.98", "O 122 (Ga3) 3.65 4.03 -2.53 -2.32 -2.67 0.72", "Ga 21 (4 O) 3.66 -11.7 -20.3 -20.4 -21.3 0.86", "Ga 35 (4 O) 3.72 14.9 13.4 13.3 13.9 0.74", "O 154 (Ga2Zn) 3.79 6.41 6.71 6.32 6.86 0.42", "Zn 46 (4 O) 3.88 25.7 27.8 28.4 28.1 0.57", "Zn 45 (4 O) 3.90 17.1 5.1 5.1 5.2 0.64", "Ga 24 (4 O) 3.93 24.5 24.8 24.9 25.9 0.62"]}, "run_times": ["r²SCAN ground state, with core levels and field gradients, in VASP, 2 runs (161 to 162 atoms): 491 to 645 s each on 16 vCPUs (AMD EPYC).", "LAK ground state, with core levels and field gradients, in VASP (161 atoms): 642 s on 16 vCPUs (Intel Xeon).", "HSE06 ground state, with core levels and field gradients, in VASP (161 atoms): 3,504 s on 16 vCPUs (AMD EPYC)."]}